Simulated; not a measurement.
{"formula": "LaTi2Al20", "space_group": "Fd-3m", "property": "sound speeds, the Debye temperature, and rough estimates of the thermal conductivity", "method": {"name": "Christoffel's equation for sound, starting from the crystal as relaxed in BEEF-vdW", "program": "VASP 6.6.1", "run_in": "BEEF-vdW", "by_quantity": ["Debye temperature, longitudinal speed of sound, transverse speed of sound: BEEF-vdW, from the elastic constants"], "in_general": "The elastic constants, from strained cells in the ground state's own method, give the speeds and the Debye temperature. Cahill's model gives the conductivity of a glass, and Slack's formula a rough one for the crystal, with no scattering calculated and the anharmonicity guessed from Poisson's ratio. In our test on 51 measured crystals, with r²SCAN's elastic constants, Slack's was typically off by a factor of 2.6, either way. The ground state's own program gives the stresses. Our own scripts fit the elastic constants to them, and apply the published formulas."}, "values": {"longitudinal_sound_speed_of_a_polycrystal_in_km/s": 7.31, "shear_sound_speed_of_a_polycrystal_in_km/s": 4.45, "Debye_mean_of_the_sound_speeds_in_km/s": 4.91, "highest_sound_speed_in_any_direction_in_km/s": 7.48, "lowest_sound_speed_in_any_direction_in_km/s": 4.16, "acoustic_impedance_of_a_polycrystal_in_MRayl": 23.6, "Debye_temperature_from_the_elastic_constants_in_K": 565, "least_lattice_thermal_conductivity_at_300_K_by_Cahill's_model_in_W/(m_K)": 1.11, "lattice_thermal_conductivity_at_300_K_by_Slack's_formula_in_W/(m_K)": null}, "structure": {"origin_choice": 2, "cell": {"a": 14.719}, "sites": [["La", "8a", 0.125, 0.125, 0.125], ["Ti", "16d", 0.5, 0.5, 0.5], ["Al", "16c", 0, 0, 0], ["Al", "48f", 0.4867, 0.125, 0.125], ["Al", "96g", 0.0589, 0.0589, 0.3254]], "relaxed_in": "BEEF-vdW", "starting_structure": "a measured one from the Crystallography Open Database"}, "notes_on_the_results": {"notes": ["Sound, from the elastic constants by VASP's BEEF-vdW: in a polycrystal 7.31 km/s lengthwise and 4.45 in shear, from a bulk modulus of 87.4 GPa, a shear modulus of 63.9 GPa and a density of 3.23 g/cm³. Its acoustic impedance is 23.6 MRayl.", "The three waves' speeds in km/s are 7.08, 4.66 and 4.66 along a. Over all directions they range from 4.16 to 7.48.", "Debye temperature: 565 K, from a mean speed of 4.91 km/s, which is over the single crystal's directions and weights the slowest waves most.", "Cahill's model gives 1.11 W/(m K) at 300 K for the conductivity that its lattice would have as a glass, which is roughly the least that it could have.", "In BEEF-vdW it is a metal, whose electrons carry and scatter heat, so Slack's estimate is left out."]}, "run_times": {"this_calculation": ["The learned potential PET-OMat, finite-difference Hessian to precondition DFT's relaxation, 2 runs (46 atoms): 13 s each on 4 vCPUs (Intel Xeon).", "VASP, BEEF-vdW relaxation in a fixed cell for the elastic constants, 2 runs (46 atoms, 6×6×6 k-mesh, 3 steps): 32 to 36 min each on 32 vCPUs (Intel Xeon).", "Together these used 36 vCPU-hours."]}}